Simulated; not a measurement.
{"formula": "SrAl2Ge2", "space_group": "P-3m1", "property": "Seebeck coefficient against doping and temperature", "of": {"carriers": "holes"}, "method": {"name": "Boltzmann equation at a constant relaxation time, on r²SCAN's bands with spin–orbit coupling", "program": "The DFT code and BoltzTraP2 26.3.1", "known_error": "In our tests on six undoped semimetals at 300 K, it had the wrong sign in four, and missed the measured coefficients by 9 to 177 μV/K. In later tests with the DFT code on ScAs and WSi₂, whose bands overlap by over 1 eV, it had the right signs, and missed their small coefficients by up to 7 μV/K. Our only test on a doped crystal whose bands overlap by over 0.1 eV in r²SCAN was Cu₃SbSe₄, which is really a semiconductor, and there it missed measured coefficients by up to 340 μV/K."}, "notes": ["BoltzTraP2 interpolated the bands from 647 k-points that symmetry leaves distinct, and misses further points near the edges by about 3 meV.", "Each mass is that of one parabolic band with as many holes and the same conductivity or Seebeck coefficient. Those are of the holes alone, and count the undoped crystal's own among them.", "The values without an axis are for grains of all orientations side by side.", "While one sign of carrier conducts, the coefficient depends on how the relaxation time changes with energy, and not on its length. The second set of values has scattering in proportion to the density of states, which in doped crystals missed measurements by more, nearly always falling short, and sometimes had the wrong sign. Among undoped semimetals it had the measured sign in CoSi, NbP, NbAs, TaAs and ScAs, but on r²SCAN's bands not in Fe₂VAl.", "Doping only moves the Fermi level in the static crystal's bands, which is crude at 10²¹ per cm³. Phonon drag and polarons are left out, and whether the crystal can be so doped or so heated isn't calculated."], "caution": "Some of these results are doubtful; see the notes after them.", "structure": {"cell": {"a": 4.226, "c": 7.472}, "sites": [["Sr", "1a", 0, 0, 0], ["Al", "2d", "1/3", "2/3", 0.3762], ["Ge", "2d", "1/3", "2/3", 0.7265]], "relaxed_in": "r²SCAN", "starting_structure": "a calculated one from the Materials Project"}, "values": {"net_doping_per_cm3": [1e+18, 1e+19, 1e+20, 1e+21], "seebeck_coefficient_microvolt_per_K": {"300 K": [-54, -51, -1, 30], "600 K": [-70, -67, -22, 57], "900 K": [-78, -75, -41, 78]}, "seebeck_coefficient_with_scattering_by_density_of_states_microvolt_per_K": {"300 K": [-20, -16, 24, 4], "600 K": [-29, -26, 0, 6], "900 K": [-41, -40, -23, 10]}, "seebeck_coefficient_by_axis_microvolt_per_K": {"a": {"300 K": [-66, -64, -14, 30], "600 K": [-88, -85, -44, 58], "900 K": [-99, -96, -66, 80]}, "c": {"300 K": [19, 22, 49, 29], "600 K": [39, 43, 72, 53], "900 K": [49, 52, 78, 75]}}, "conductivity_over_relaxation_time_1e18_per_ohm_m_s": {"300 K": [13, 13, 11, 47], "600 K": [18, 17, 16, 46], "900 K": [24, 24, 22, 45]}, "conductivity_over_relaxation_time_by_axis_1e18_per_ohm_m_s": {"a": {"300 K": [17, 16, 13, 48], "600 K": [23, 22, 19, 48], "900 K": [31, 31, 27, 48]}, "c": {"300 K": [5.4, 5.4, 6.8, 44], "600 K": [7.5, 7.5, 8.9, 42], "900 K": [10, 10, 12, 40]}}, "undoped_seebeck_coefficient_microvolt_per_K": {"300 K": -55, "600 K": -71, "900 K": -78}, "undoped_seebeck_coefficient_with_scattering_by_density_of_states_microvolt_per_K": {"300 K": -20, "600 K": -29, "900 K": -41}, "undoped_seebeck_coefficient_by_axis_microvolt_per_K": {"a": {"300 K": -66, "600 K": -88, "900 K": -99}, "c": {"300 K": 19, "600 K": 39, "900 K": 48}}, "undoped_conductivity_over_relaxation_time_1e18_per_ohm_m_s": {"300 K": 13, "600 K": 18, "900 K": 24}, "undoped_conductivity_over_relaxation_time_by_axis_1e18_per_ohm_m_s": {"a": {"300 K": 17, "600 K": 23, "900 K": 31}, "c": {"300 K": 5.4, "600 K": 7.5, "900 K": 10}}, "undoped_carriers_of_each_sign_per_cm3": {"300 K": 7e+19, "600 K": 1e+20, "900 K": 1.5e+20}, "fermi_level_below_the_valence_band_top_eV": {"300 K": [0.16, 0.17, 0.21, 0.53], "600 K": [0.17, 0.18, 0.22, 0.52], "900 K": [0.18, 0.18, 0.22, 0.5]}, "conductivity_mass_in_electron_masses": {"300 K": [0.4, 0.4, 0.41, 0.6], "600 K": [0.43, 0.43, 0.44, 0.62], "900 K": [0.47, 0.47, 0.49, 0.63]}, "seebeck_mass_in_electron_masses": {"300 K": [0.51, 0.52, 0.57, 1.0], "600 K": [0.56, 0.56, 0.59, 0.97], "900 K": [0.63, 0.64, 0.66, 0.97]}, "highest_power_factor_over_relaxation_time_1e10_W_per_m_K2_s": {"300 K": 4.2, "600 K": 15, "900 K": 28}, "doping_at_that_power_factor_per_cm3": {"300 K": 9e+20, "600 K": 1e+21, "900 K": 1e+21}, "seebeck_coefficient_at_that_power_factor_microvolt_per_K": {"300 K": 31, "600 K": 57, "900 K": 78}, "overlap_of_these_bands_eV": 0.22}, "ground_state": {"method": "r²SCAN", "program": "dft", "energy_above_hull_meV_per_atom": 0, "magnetic_order": "none"}, "notes_on_the_results": {"notes": ["The undoped crystal's own electrons and holes change the coefficient by 10 μV/K or more up to 10²⁰ per cm³ at 300 K, up to 10²⁰ at 600 K and up to 10²⁰ at 900 K, and the second set's often at heavier doping and lower temperature too. Those values, of which some even have their sign reversed, hang on the overlap, and on giving electrons and holes the same relaxation time. r²SCAN can close a real gap. HSE06 gives these bands no gap.", "The bands have an overlap of 0.22 eV, against an overlap of 0.15 eV without spin–orbit coupling. A narrow gap or an overlap can change much with the method, and these results with it.", "Within 0.3 eV of their top, the valence bands have maxima at Γ (one valley) and at Γ (one valley, 0.13 eV lower).", "If the real crystal has a gap, even HSE06 may leave it too narrow or closed, since the structure was relaxed without one, which can move the bonds that set it.", "The undoped values hang on the overlap, and the coefficient above all on the assumption that electrons and holes have the same relaxation time.", "The highest power factor is sought among the dopings of 10¹⁷ to 10²¹ per cm³ that give the coefficient the carriers' own sign, and leave the Fermi level within 0.5 eV of the overlap. At 600 and 900 K it is still rising at one of those limits. At 300, 600 and 900 K its coefficient is under 100 μV/K in size, so the carriers' own conduction of heat would leave a poor thermoelectric.", "The remaining notes are on the crystal's structure and ground state.", "Learned potentials relaxed some other structures of this formula and put them higher, and DFT didn't calculate them, so one may still be lower.", "The ground state's bands, in r²SCAN, touch or overlap only slightly, and that functional can close a real gap."]}, "run_times": {"this_property": ["r²SCAN+SOC single point with band energies, 4 runs (5 atoms, 576 k-points): from 10 s (bands at 131 k-points) to 21 s (bands at 254 k-points) on 16 vCPUs (AMD EPYC), summing to 60 s.", "BoltzTraP2, band interpolation and Boltzmann transport (5 atoms, 5 bands, 647 irreducible k-points): 38 s on 4 vCPUs (AMD EPYC).", "BoltzTraP2, band interpolation and search for valleys (5 atoms, 5 bands, 647 irreducible k-points): 34 s on 4 vCPUs (AMD EPYC).", "Together these used 21 vCPU-minutes."]}}